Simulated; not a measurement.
{"material": "amorphous SiO₂/largely crystalline HfO₂ with an oxide layer of 75% Ca and 25% Ra", "family": "dipole layers between amorphous silica and largely crystalline hafnia", "design": {"dopant": "Ca", "codopant": "Ra", "share": 25}, "added_cations_1e14_per_cm2": {"Ca": 5.44, "Ra": 1.81}, "method": "Learned potentials made this structure. NEP89 quenched the two films, and PET-MAD relaxed them, and then, with every mass set to 25 u, melted the middle of the stack at 5000 K, held it at 3200 K for 4.5 ps, cooled it to 1400 K in 9 ps and then to 100 K, and relaxed it. r²SCAN at 500 eV (PAW, Γ point, dipole correction) then relaxed it for up to 12 steps, towards 0.12 eV/Å. Atoms tagged 0 stayed where the potentials put them, and those tagged 2 moved as one body. The undoped stacks' and crystalline oxides' values were calculated beforehand in the DFT code, with the same PAW files. A threshold shift is the vacuum step of a blank, which is the same stack with a layer of HfO₂, less this stack's.", "check_against_measurements": "This method missed its check: for six elements, differences between mean shifts were 0.32 V off, where 0.25 was allowed and predicting no change gives 0.44. That supports a large change's direction, and not its size. The other quantities are unchecked. No measured shift was compared for Ca. No measured shift was compared for Ra.", "limits": "There is no silicon channel, gate metal or fixed charge, and the layer was put at the interface by hand. The potentials have no explicit long-range electrostatics. PET-MAD's energies favour large dipoles more than r²SCAN's do, so it probably exaggerates differences between layers. The slab's free faces can set its gap. The melt's height is fixed by an assumed volume for each oxide, which the added thickness mostly repeats.", "note": "This is one small glass. Its step scatters from glass to glass by 0.6 to 1.2 V, depending on the layer, so only the mean of many is a prediction. A state's shares are as the DFT code divides it among the atoms, and another division would give other shares.", "zero_of_the_shifts": "The blank only adds HfO₂ to HfO₂, which should shift nothing, yet its vacuum step lies 0.26 ± 0.05 V from that of the stack with no layer, for an unknown cause. So the zero of these shifts is unsure by about that much, and those from the blank were mostly more negative than the measured ones.", "threshold_shift_of_all_cells_V": {"mean": -1.107, "standard_error": 0.083, "cells": 127, "mean_from_the_stack_with_no_layer": -0.846}, "r2SCAN": {"vacuum_step_hafnia_less_silica_eV": -0.906, "slab_gap_eV": 4.337, "highest_filled_state_shares": {"O": 0.94, "Si": 0.04, "Hf": 0.0, "Ra": 0.0, "Ca": 0.01}, "lowest_empty_state_shares": {"O": 0.39, "Si": 0.0, "Hf": 0.61, "Ra": 0.0, "Ca": 0.0}, "threshold_shift_V": -0.059, "largest_force_left_eV_per_angstrom": 1.249, "dopants": {"Ca": {"effective_coordination_number": 4.83, "oxygen_bond_angstrom": 2.338, "share_of_its_oxygens_on_Si": 0.66, "share_of_its_oxygens_on_Hf": 0.41}, "Ra": {"effective_coordination_number": 5.78, "oxygen_bond_angstrom": 2.845, "share_of_its_oxygens_on_Si": 0.64, "share_of_its_oxygens_on_Hf": 0.36}}, "Si_O_Si_bridges": 42, "oxygens_on_one_Si": 12, "O_O_bonds": 0}, "HSE06_on_that_structure": {"vacuum_step_hafnia_less_silica_eV": -1.01, "slab_gap_eV": 5.429}, "structure_from_the_learned_potentials": {"cell_angstrom": [10.5, 10.5, 29.0], "elements": "O Si Si Si O O O Si O O O O O O O Si O O Si Si O O Si O O Si O O Si O Si O Si O Si O O O Si O O O O O Si Si O O O Si O O O O Si O O Si O O O O O Si O Si O Si Si Si O O O O Hf O O O Hf Hf O Hf O Hf Hf O O Hf O O O O Hf O O O O Hf Hf O O O Hf O O Hf O O O O Hf O Hf Hf O O Hf Hf Hf O O O O O O O O O Hf O O Hf Hf Hf Hf O O O O Hf O O O O O Ra Ca O O Ca Ca O Ca O Ca O Ra O O Ca", "tags": "0001010110010101001110110111000101111000000100001001010101111010110001011212121111122222121211121222222211212221121212112122121111212212112221111111111111111111", "positions_angstrom": [[7.743, 0.365, 5.632], [9.655, 6.299, 8.25], [7.18, 1.645, 6.507], [8.683, 2.039, 13.524], [1.966, 5.513, 5.834], [2.685, 3.951, 9.766], [10.245, 7.582, 7.465], [1.809, 9.142, 10.367], [0.414, 10.121, 10.588], [6.762, 8.245, 5.437], [7.498, 1.3, 8.085], [9.317, 1.633, 10.041], [8.402, 5.485, 7.6], [6.92, 2.56, 10.742], [0.429, 5.288, 8.172], [5.321, 7.616, 13.911], [3.124, 0.401, 6.858], [3.268, 7.054, 7.596], [10.358, 7.194, 13.963], [1.681, 3.821, 11.034], [8.247, 3.521, 12.802], [9.973, 4.476, 5.88], [5.809, 6.584, 11.042], [6.945, 7.619, 10.808], [5.882, 6.712, 7.424], [0.146, 6.576, 10.896], [6.95, 8.07, 13.839], [7.35, 10.388, 10.212], [1.796, 0.036, 7.728], [5.55, 1.588, 6.307], [4.544, 6.226, 8.182], [9.999, 7.193, 12.292], [3.195, 3.532, 8.274], [9.428, 6.679, 9.807], [7.873, 8.477, 15.188], [5.69, 3.089, 13.117], [7.631, 7.234, 16.191], [1.057, 1.199, 8.622], [6.973, 10.341, 8.634], [4.412, 6.795, 5.298], [4.245, 4.676, 7.8], [9.366, 8.758, 5.446], [4.045, 2.17, 8.383], [2.372, 3.985, 12.455], [7.913, 9.271, 6.026], [8.308, 4.665, 6.202], [7.144, 5.593, 5.399], [2.264, 9.379, 8.773], [1.047, 2.319, 11.004], [2.872, 6.86, 6.018], [5.365, 10.351, 8.276], [4.779, 6.363, 9.796], [7.734, 9.245, 7.675], [1.324, 7.566, 10.438], [6.051, 6.814, 5.813], [7.698, 9.887, 15.892], [7.751, 3.126, 6.177], [7.95, 1.322, 10.79], [9.367, 8.493, 14.442], [2.75, 9.505, 11.569], [3.355, 5.674, 17.741], [1.903, 3.441, 7.262], [0.625, 9.453, 17.788], [0.908, 4.65, 6.739], [0.556, 5.025, 11.029], [6.755, 3.552, 12.031], [0.64, 10.018, 6.757], [0.274, 8.526, 6.266], [4.538, 0.976, 7.425], [0.372, 1.183, 10.082], [1.712, 7.989, 5.628], [8.182, 0.896, 12.364], [9.798, 5.81, 14.543], [2.209, 5.762, 21.881], [10.157, 2.067, 19.434], [10.182, 2.266, 21.674], [1.903, 0.508, 15.748], [2.21, 9.262, 21.884], [4.878, 2.341, 19.514], [4.559, 5.949, 19.662], [4.122, 3.163, 17.658], [10.105, 5.558, 19.524], [3.642, 3.96, 15.093], [3.675, 9.261, 23.281], [6.34, 0.518, 22.179], [7.455, 2.269, 21.882], [4.927, 5.767, 21.697], [6.34, 7.516, 22.18], [3.616, 0.811, 19.201], [4.97, 0.515, 23.654], [0.804, 5.412, 17.959], [7.786, 4.018, 23.698], [10.181, 9.372, 19.591], [6.132, 4.105, 19.995], [0.867, 3.929, 20.054], [7.452, 9.268, 21.884], [3.49, 7.593, 19.73], [3.675, 2.26, 23.281], [8.932, 2.266, 23.262], [10.224, 7.516, 23.629], [7.784, 0.519, 23.697], [10.18, 5.765, 21.674], [3.674, 5.761, 23.279], [4.927, 9.266, 21.698], [0.458, 7.473, 19.89], [2.093, 0.324, 17.677], [2.527, 7.51, 23.698], [8.839, 0.526, 20.079], [2.527, 4.011, 23.697], [4.97, 7.512, 23.655], [1.095, 0.511, 22.162], [7.918, 1.923, 14.901], [4.697, 4.876, 16.42], [1.095, 4.011, 22.159], [3.362, 9.287, 17.764], [2.527, 0.511, 23.702], [7.242, 4.193, 18.333], [8.932, 5.765, 23.262], [2.255, 4.008, 18.46], [6.553, 2.174, 18.221], [10.226, 4.013, 23.63], [8.504, 8.916, 18.627], [10.223, 0.516, 23.63], [4.97, 4.015, 23.656], [6.086, 7.505, 20.012], [4.928, 2.268, 21.698], [6.031, 0.512, 20.066], [6.03, 9.371, 18.064], [4.536, 9.396, 19.444], [6.619, 4.134, 16.367], [2.21, 2.26, 21.884], [7.09, 7.58, 18.178], [1.094, 7.512, 22.16], [8.931, 9.266, 23.262], [7.536, 0.354, 18.57], [7.454, 5.766, 21.882], [8.366, 6.041, 18.649], [5.846, 5.87, 18.035], [7.785, 7.516, 23.696], [6.34, 4.017, 22.18], [10.18, 9.266, 21.674], [9.186, 1.296, 17.764], [0.949, 0.467, 19.964], [8.969, 3.719, 19.237], [6.345, 5.061, 11.555], [1.095, 3.747, 14.712], [8.313, 8.819, 11.859], [3.563, 4.096, 19.964], [10.224, 1.77, 13.82], [7.653, 5.243, 14.724], [2.456, 9.464, 13.785], [4.497, 8.863, 14.393], [4.235, 4.792, 13.106], [5.287, 6.224, 14.824], [9.807, 0.416, 15.786], [4.926, 6.993, 12.41], [5.501, 1.398, 15.387], [1.356, 7.568, 14.278], [1.25, 2.311, 17.988], [1.971, 7.509, 17.913]]}, "structure_after_r2SCAN": {"cell_angstrom": [10.5, 10.5, 29.0], "elements": "O Si Si Si O O O Si O O O O O O O Si O O Si Si O O Si O O Si O O Si O Si O Si O Si O O O Si O O O O O Si Si O O O Si O O O O Si O O Si O O O O O Si O Si O Si Si Si O O O O Hf O O O Hf Hf O Hf O Hf Hf O O Hf O O O O Hf O O O O Hf Hf O O O Hf O O Hf O O O O Hf O Hf Hf O O Hf Hf Hf O O O O O O O O O Hf O O Hf Hf Hf Hf O O O O Hf O O O O O Ra Ca O O Ca Ca O Ca O Ca O Ra O O Ca", "tags": "0001010110010101001110110111000101111000000100001001010101111010110001011212121111122222121211121222222211212221121212112122121111212212112221111111111111111111", "positions_angstrom": [[7.743, 0.365, 5.632], [9.655, 6.299, 8.25], [7.18, 1.645, 6.507], [8.991, 2.075, 13.286], [1.966, 5.513, 5.834], [2.709, 3.948, 9.759], [10.245, 7.582, 7.465], [1.825, 9.107, 10.351], [0.415, 10.072, 10.567], [6.762, 8.245, 5.437], [7.498, 1.3, 8.085], [9.338, 1.594, 10.023], [8.402, 5.485, 7.6], [6.964, 2.618, 10.671], [0.429, 5.288, 8.172], [5.57, 7.598, 13.778], [3.124, 0.401, 6.858], [3.268, 7.054, 7.596], [10.534, 7.081, 13.909], [1.719, 3.78, 11.036], [8.714, 3.494, 12.368], [9.973, 4.476, 5.88], [6.048, 6.669, 10.834], [6.926, 7.941, 10.493], [5.882, 6.712, 7.424], [0.212, 6.529, 10.865], [7.187, 8.087, 13.68], [7.33, 10.435, 10.203], [1.796, 0.036, 7.728], [5.55, 1.588, 6.307], [4.544, 6.226, 8.182], [10.106, 7.158, 12.26], [3.195, 3.532, 8.274], [9.456, 6.666, 9.812], [8.083, 8.458, 15.053], [6.223, 3.728, 13.049], [7.784, 7.205, 16.006], [1.057, 1.199, 8.622], [6.973, 10.341, 8.634], [4.412, 6.795, 5.298], [4.245, 4.676, 7.8], [9.366, 8.758, 5.446], [4.045, 2.17, 8.383], [2.458, 3.921, 12.427], [7.913, 9.271, 6.026], [8.308, 4.665, 6.202], [7.144, 5.593, 5.399], [2.264, 9.379, 8.773], [1.08, 2.29, 10.968], [2.872, 6.86, 6.018], [5.365, 10.351, 8.276], [4.824, 6.355, 9.778], [7.734, 9.245, 7.675], [1.37, 7.526, 10.37], [6.051, 6.814, 5.813], [7.928, 9.921, 15.708], [7.751, 3.126, 6.177], [7.949, 1.347, 10.765], [9.619, 8.426, 14.423], [2.773, 9.46, 11.544], [3.601, 5.5, 17.583], [1.903, 3.441, 7.262], [0.871, 9.251, 17.552], [0.908, 4.65, 6.739], [0.607, 4.986, 10.998], [7.167, 3.816, 11.765], [0.64, 10.018, 6.757], [0.274, 8.526, 6.266], [4.538, 0.976, 7.425], [0.388, 1.148, 10.087], [1.712, 7.989, 5.628], [8.184, 0.909, 12.334], [9.953, 5.691, 14.444], [2.475, 5.547, 21.632], [10.419, 1.868, 19.164], [10.448, 2.052, 21.425], [2.097, 0.355, 15.575], [2.476, 9.048, 21.635], [5.159, 2.129, 19.258], [4.792, 5.762, 19.451], [4.378, 2.972, 17.459], [10.37, 5.338, 19.257], [3.858, 3.878, 14.925], [3.942, 9.046, 23.032], [6.606, 0.303, 21.93], [7.722, 2.054, 21.633], [5.194, 5.552, 21.448], [6.606, 7.301, 21.931], [3.882, 0.605, 18.994], [5.237, 0.3, 23.405], [1.055, 5.169, 17.691], [8.052, 3.803, 23.449], [10.428, 9.159, 19.344], [6.409, 3.875, 19.761], [1.131, 3.726, 19.814], [7.719, 9.053, 21.636], [3.741, 7.41, 19.52], [3.942, 2.046, 23.032], [9.199, 2.052, 23.013], [10.491, 7.302, 23.38], [8.05, 0.304, 23.448], [10.447, 5.551, 21.425], [3.941, 5.546, 23.03], [5.194, 9.052, 21.449], [0.714, 7.254, 19.632], [2.345, 0.119, 17.505], [2.794, 7.296, 23.449], [9.106, 0.326, 19.768], [2.794, 3.797, 23.448], [5.237, 7.298, 23.406], [1.362, 0.297, 21.913], [8.308, 2.374, 14.703], [4.932, 4.808, 16.21], [1.362, 3.796, 21.91], [3.603, 9.081, 17.549], [2.793, 0.296, 23.453], [7.496, 4.0, 18.102], [9.199, 5.55, 23.013], [2.544, 3.795, 18.254], [6.822, 1.968, 17.945], [10.492, 3.798, 23.381], [8.767, 8.706, 18.371], [10.489, 0.301, 23.381], [5.237, 3.8, 23.407], [6.331, 7.312, 19.804], [5.195, 2.053, 21.45], [6.316, 0.298, 19.799], [6.282, 9.148, 17.814], [4.814, 9.197, 19.209], [6.793, 4.005, 16.173], [2.476, 2.045, 21.635], [7.342, 7.373, 17.984], [1.361, 7.298, 21.911], [9.198, 9.051, 23.013], [7.81, 0.146, 18.233], [7.721, 5.552, 21.634], [8.636, 5.826, 18.384], [6.096, 5.68, 17.861], [8.052, 7.301, 23.447], [6.606, 3.802, 21.931], [10.447, 9.051, 21.425], [9.474, 1.137, 17.475], [1.218, 0.253, 19.701], [9.235, 3.514, 18.983], [6.948, 5.256, 11.049], [1.247, 3.539, 14.781], [8.48, 8.812, 11.678], [3.825, 3.88, 19.77], [10.47, 1.534, 13.54], [7.855, 4.903, 14.466], [2.629, 9.366, 13.76], [4.738, 8.876, 14.155], [4.294, 4.867, 12.992], [5.415, 6.26, 14.743], [10.174, 0.245, 15.529], [5.258, 6.878, 12.3], [5.865, 1.471, 15.138], [1.553, 7.414, 14.203], [1.527, 2.117, 17.755], [2.204, 7.308, 17.664]]}, "run_times": ["melt and quench of 2 cells with the learned potential PET-MAD, 64 runs (160 atoms): 3,443 to 6,582 s each on 4 vCPUs (AMD EPYC, Intel Xeon).", "r²SCAN relaxation, 127 runs (160 atoms): 231 to 2,718 s each on 16 vCPUs (AMD EPYC, Intel Xeon).", "HSE06 single point, 4 runs (160 atoms): 812 to 946 s each on 16 vCPUs (Intel Xeon)."]}